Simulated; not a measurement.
{"series": "Ions by the loss of F from SOₙF2, in the gas", "what_changes": "the number of O ligands, n", "about": "These values are gathered from the members' own records, and the series may have further members that aren't given here. A pair of members is compared in the methods that have both. The methods disagree on it if two put it in opposite orders, each by more than any stated margin, and it's otherwise too close to tell if one is within that margin. Signs are counted likewise. A percentage is null where the mean size is within the margin. Agreement between methods doesn't show that they're right.", "quantities": [{"quantity": "the threshold at 0 K of dissociative attachment, with the electron on what is lost, in eV", "methods_and_checks": ["A threshold is the least energy that an electron has to bring for the parts at rest, with no barrier or resonance calculated, and a negative one means that the step gives out energy. Single points in PySCF, in a triple-zeta basis with diffuse functions (quadruple zeta for CCSD(T)), on ωB97X-D3(BJ) structures, with a shared spin–orbit shift and, unless the value is vertical, zero-point energy. A member may never have been made. Each ion has the lowest form that any start reached. Other isomers weren't searched for, and may lie lower. Thresholds of attachment aren't checked against measurements."], "members": [{"member": "e⁻ + SF2 → SF + F⁻", "ωB97M-V": 0.55, "PBE0-D3(BJ)": 0.52, "r²SCAN-D4": 0.52, "B2GP-PLYP-D3(BJ)": 0.35, "CCSD(T)": 0.45}, {"member": "e⁻ + SOF2 → SOF + F⁻", "ωB97M-V": 0.68, "PBE0-D3(BJ)": 0.65, "r²SCAN-D4": 0.68, "B2GP-PLYP-D3(BJ)": 0.52, "CCSD(T)": 0.64}, {"member": "e⁻ + SO2F2 → SO2F + F⁻", "ωB97M-V": 1.18, "PBE0-D3(BJ)": 1.15, "r²SCAN-D4": 1.08, "B2GP-PLYP-D3(BJ)": 1.03, "CCSD(T)": 1.2}], "agreement": {"margin": 0.05, "all methods": {"on_each_member's_sign": {"agree": 3, "disagree": 0}, "on_each_pair's_order": {"agree": 3, "disagree": 0}}, "PBE0-D3(BJ) against ωB97M-V": {"on_each_member's_sign": {"agree": 3, "disagree": 0}, "on_each_pair's_order": {"agree": 3, "disagree": 0}, "mean_difference": -0.03, "mean_absolute_difference_as_percent_of_the_mean_size": 3.7, "mean_absolute_difference_in_changes_between_members_as_percent_of_their_mean_size": 0.0}, "r²SCAN-D4 against ωB97M-V": {"on_each_member's_sign": {"agree": 3, "disagree": 0}, "on_each_pair's_order": {"agree": 3, "disagree": 0}, "mean_difference": -0.0433, "mean_absolute_difference_as_percent_of_the_mean_size": 5.4, "mean_absolute_difference_in_changes_between_members_as_percent_of_their_mean_size": 15.9}, "B2GP-PLYP-D3(BJ) against ωB97M-V": {"on_each_member's_sign": {"agree": 3, "disagree": 0}, "on_each_pair's_order": {"agree": 3, "disagree": 0}, "mean_difference": -0.17, "mean_absolute_difference_as_percent_of_the_mean_size": 21.2, "mean_absolute_difference_in_changes_between_members_as_percent_of_their_mean_size": 7.9}, "CCSD(T) against ωB97M-V": {"on_each_member's_sign": {"agree": 3, "disagree": 0}, "on_each_pair's_order": {"agree": 3, "disagree": 0}, "mean_difference": -0.04, "mean_absolute_difference_as_percent_of_the_mean_size": 6.6, "mean_absolute_difference_in_changes_between_members_as_percent_of_their_mean_size": 19.0}}}, {"quantity": "the threshold at 0 K of dissociative ionisation, in eV", "methods_and_checks": ["A threshold is the least energy that an electron has to bring for the parts at rest, with no barrier or resonance calculated, and a negative one means that the step gives out energy. Single points in PySCF, in a triple-zeta basis with diffuse functions (quadruple zeta for CCSD(T)), on ωB97X-D3(BJ) structures, with a shared spin–orbit shift and, unless the value is vertical, zero-point energy. A member may never have been made. Each ion has the lowest form that any start reached. Other isomers weren't searched for, and may lie lower. The check that follows covers only the members that are marked as within it. On 16 measured thresholds of dissociative ionisation (of halomethanes, three hydrides and three carbonyls), ωB97M-V is off by a mean of 0.25 eV (2.1%), which passes the limit of 3% that was set beforehand, as do its trends."], "members": [{"member": "e⁻ + SF2 → SF⁺ + F + 2 e⁻", "ωB97M-V": 14.03, "PBE0-D3(BJ)": 13.83, "r²SCAN-D4": 13.83, "B2GP-PLYP-D3(BJ)": 13.76, "CCSD(T)": 13.91}, {"member": "e⁻ + SOF2 → SOF⁺ + F + 2 e⁻", "ωB97M-V": 13.76, "PBE0-D3(BJ)": 13.84, "r²SCAN-D4": 13.9, "B2GP-PLYP-D3(BJ)": 13.68, "CCSD(T)": 13.7}, {"member": "e⁻ + SO2F2 → SO2F⁺ + F + 2 e⁻", "ωB97M-V": 15.15, "PBE0-D3(BJ)": 15.11, "r²SCAN-D4": 15.07, "B2GP-PLYP-D3(BJ)": 15.01, "CCSD(T)": 15.1}], "agreement": {"margin": 0.05, "all methods": {"on_each_member's_sign": {"agree": 3, "disagree": 0}, "on_each_pair's_order": {"agree": 2, "disagree": 1}}, "PBE0-D3(BJ) against ωB97M-V": {"on_each_member's_sign": {"agree": 3, "disagree": 0}, "on_each_pair's_order": {"agree": 2, "disagree": 0, "too_close_to_tell": 1}, "mean_difference": -0.0533, "mean_absolute_difference_as_percent_of_the_mean_size": 0.7, "mean_absolute_difference_in_changes_between_members_as_percent_of_their_mean_size": 20.1}, "r²SCAN-D4 against ωB97M-V": {"on_each_member's_sign": {"agree": 3, "disagree": 0}, "on_each_pair's_order": {"agree": 2, "disagree": 1}, "mean_difference": -0.0467, "mean_absolute_difference_as_percent_of_the_mean_size": 1.0, "mean_absolute_difference_in_changes_between_members_as_percent_of_their_mean_size": 24.5}, "B2GP-PLYP-D3(BJ) against ωB97M-V": {"on_each_member's_sign": {"agree": 3, "disagree": 0}, "on_each_pair's_order": {"agree": 3, "disagree": 0}, "mean_difference": -0.163, "mean_absolute_difference_as_percent_of_the_mean_size": 1.1, "mean_absolute_difference_in_changes_between_members_as_percent_of_their_mean_size": 13.7}, "CCSD(T) against ωB97M-V": {"on_each_member's_sign": {"agree": 3, "disagree": 0}, "on_each_pair's_order": {"agree": 3, "disagree": 0}, "mean_difference": -0.0767, "mean_absolute_difference_as_percent_of_the_mean_size": 0.5, "mean_absolute_difference_in_changes_between_members_as_percent_of_their_mean_size": 5.0}}}, {"quantity": "the threshold at 0 K of dissociative attachment, with the electron on what remains, in eV", "methods_and_checks": ["A threshold is the least energy that an electron has to bring for the parts at rest, with no barrier or resonance calculated, and a negative one means that the step gives out energy. Single points in PySCF, in a triple-zeta basis with diffuse functions (quadruple zeta for CCSD(T)), on ωB97X-D3(BJ) structures, with a shared spin–orbit shift and, unless the value is vertical, zero-point energy. A member may never have been made. Each ion has the lowest form that any start reached. Other isomers weren't searched for, and may lie lower. Thresholds of attachment aren't checked against measurements."], "members": [{"member": "e⁻ + SF2 → SF⁻ + F", "ωB97M-V": 1.65, "PBE0-D3(BJ)": 1.61, "r²SCAN-D4": 1.68, "B2GP-PLYP-D3(BJ)": 1.54, "CCSD(T)": 1.56}, {"member": "e⁻ + SOF2 → SOF⁻ + F", "ωB97M-V": 2.68, "PBE0-D3(BJ)": 2.66, "r²SCAN-D4": 2.8, "B2GP-PLYP-D3(BJ)": 2.59, "CCSD(T)": 2.63}, {"member": "e⁻ + SO2F2 → SO2F⁻ + F", "ωB97M-V": 0.62, "PBE0-D3(BJ)": 0.7, "r²SCAN-D4": 0.78, "B2GP-PLYP-D3(BJ)": 0.55, "CCSD(T)": 0.66}], "agreement": {"margin": 0.05, "all methods": {"on_each_member's_sign": {"agree": 3, "disagree": 0}, "on_each_pair's_order": {"agree": 3, "disagree": 0}}, "PBE0-D3(BJ) against ωB97M-V": {"on_each_member's_sign": {"agree": 3, "disagree": 0}, "on_each_pair's_order": {"agree": 3, "disagree": 0}, "mean_difference": 0.00667, "mean_absolute_difference_as_percent_of_the_mean_size": 2.8, "mean_absolute_difference_in_changes_between_members_as_percent_of_their_mean_size": 5.8}, "r²SCAN-D4 against ωB97M-V": {"on_each_member's_sign": {"agree": 3, "disagree": 0}, "on_each_pair's_order": {"agree": 3, "disagree": 0}, "mean_difference": 0.103, "mean_absolute_difference_as_percent_of_the_mean_size": 6.3, "mean_absolute_difference_in_changes_between_members_as_percent_of_their_mean_size": 6.3}, "B2GP-PLYP-D3(BJ) against ωB97M-V": {"on_each_member's_sign": {"agree": 3, "disagree": 0}, "on_each_pair's_order": {"agree": 3, "disagree": 0}, "mean_difference": -0.09, "mean_absolute_difference_as_percent_of_the_mean_size": 5.5, "mean_absolute_difference_in_changes_between_members_as_percent_of_their_mean_size": 1.9}, "CCSD(T) against ωB97M-V": {"on_each_member's_sign": {"agree": 3, "disagree": 0}, "on_each_pair's_order": {"agree": 3, "disagree": 0}, "mean_difference": -0.0333, "mean_absolute_difference_as_percent_of_the_mean_size": 3.6, "mean_absolute_difference_in_changes_between_members_as_percent_of_their_mean_size": 6.3}}}]}